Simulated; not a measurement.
{"formula": "CaZrO3", "space_group": "Pnma", "property": "relaxed structure and formation energy", "method": {"name": "r²SCAN", "program": "dft", "known_error": "On oxides and halides in our tests, it missed measured formation enthalpies by 0.07 eV per atom and volumes by 1% on average. Its competing phases and elements may have used one too. Put on one zero, their energies agreed within 0.13 meV per atom in nine of ten, but about one magnetic run in fifty ended in another state."}, "notes": ["A learned potential took the relaxation's first steps, and DFT finished it. No distortion of lower symmetry was looked for, except any that an order of spins or orbitals brings, so the crystal may be unstable against one.", "The hull is built from a list of measured and predicted phases of these elements, in the same method. Most of those were relaxed by a learned potential and then loosely by DFT, which in a few left the potential's cell as it was.", "In our tests the cohesive energies of 22 transition metals missed by 0.4 eV per atom on average, and a compound carries its elements' errors in proportion.", "A label such as O1 counts that element's sites, in the structure's order.", "The formation energy is relative to fcc Ca, ω-Zr (lower in r²SCAN than its usual form) and O₂ molecules.", "The gap in r²SCAN is typically 20 to 30% too narrow, by our tests."], "structure": {"cell": {"a": 5.771, "b": 8.013, "c": 5.579}, "sites": [["Ca", "4c", 0.0516, 0.25, 0.4862], ["Zr", "4a", 0, 0, 0], ["O", "4c", 0.4583, 0.25, 0.6078], ["O", "8d", 0.2002, 0.5573, 0.6975]], "relaxed_in": "r²SCAN", "before_relaxation": {"source": "a measured one from the Crystallography Open Database", "space_group": "Pnma", "cell": {"a": 5.759, "b": 8.007, "c": 5.583}, "sites": [["Ca", "4c", 0.0495, 0.25, 0.4878], ["Zr", "4a", 0, 0, 0], ["O", "4c", 0.4599, 0.25, 0.6044], ["O", "8d", 0.2, 0.5554, 0.6976]]}}, "values": {"formation_energy_eV_per_atom": -3.595, "energy_above_hull_meV_per_atom": 0, "cohesive_energy_eV_per_atom": 6.85, "band_gap_eV": 4.58, "gap_is_direct": true, "least_direct_gap_eV": 4.58, "density_g_per_cm3": 4.62, "volume_Å3_per_atom": 12.9, "magnetic_order": "none", "dimensions_of_bonding": 3, "is_polar": false, "nearest_neighbours_Å": {"Zr–O": 2.1, "Ca–O": 2.33}, "neighbours": {"Ca": "8 O at 2.33 to 2.86 Å [1 more O at 3.36 Å]", "Zr": "6 O (4 at 2.10 and 2 at 2.11 Å) [ZrO₆ octahedron]", "O1": "2 Zr at 2.11 Å (144° apart) and 2 Ca at 2.33 and 2.44 Å", "O2": "2 Zr at 2.10 Å (146° apart) and 3 Ca (1 at 2.35, 1 at 2.65 and 1 at 2.86 Å)"}, "shortest_distances_of_other_pairs_Å": {"Ca–Zr": 3.27, "Ca–Ca": 3.91}, "lowest_mixture_of_other_formulas": [{"formula": "Ca2ZrO4", "space_group": "Pbam", "share_of_atoms": 0.583, "formation_energy_eV_per_atom": -3.494, "structure_is_by_analogy": true}, {"formula": "Ca2Zr7O16", "space_group": "R-3", "share_of_atoms": 0.417, "formation_energy_eV_per_atom": -3.687, "structure_is_by_analogy": true}], "energy_above_that_mixture_meV_per_atom": -20}, "measured": ["Measured at an unlisted temperature: a = 5.759 Å, b = 8.007 Å and c = 5.583 Å (Levin et al., Journal of Solid State Chemistry 175, 170, 2003; COD 1532747). The relaxed volume is 0.2% larger. In the measured cell, the relaxed fractional coordinates put every atom within 0.03 Å of its measured place.", "The measured enthalpy of formation is −3.682 eV per atom, at 298 K, by hydrofluoric acid solution calorimetry, taken here to be of the form with space group Pnma (Brown and Bennington, Thermochimica Acta, 1986).", "The measured bulk modulus is 154 GPa, from the cell's volume under pressure (quoted by Ardit, Journal of Physics and Chemistry of Solids, 2015).", "The measured static permittivity is 30, a mean over directions (quoted by Coh et al., arXiv:1005.2767, 2010).", "A measured enthalpy of formation is usually for about 298 K, and from the elements in their standard states. It includes zero-point motion and the heat that the compound and its elements take up from 0 K, which a calculated formation energy leaves out.", "Measured: density 4.621 g/cm³ (perovskite type, X-ray cell volume).", "Measured: formation enthalpy -1776 kJ/mol (powder, 298.15 K, hydrofluoric acid solution calorimetry).", "Measured: formation enthalpy -1766.9 kJ/mol, or -3.6625 eV/atom (298 K).", "Measured: formation enthalpy -1765.2 kJ/mol (298 K).", "Measured: volume 12.87 Å³/atom (diffraction)."], "notes_on_the_results": {"notes": ["Through its 8 O, Ca shares faces with 2 Zr, edges with 4 Ca and 4 Zr, and corners with 6 Ca and 2 Zr. Through its 6 O, Zr shares faces with 2 Ca, edges with 4 Ca, and corners with 2 Ca and 6 Zr (Zr–O–Zr 144 to 146°).", "Learned potentials relaxed some other structures of this formula and put them higher, and DFT didn't calculate them, so one may still be lower. The nearest are in space groups Imma, Cmcm and Pm-3m, and are estimated to lie about 25, 35 and 195 meV per atom higher.", "The relaxed crystal is itself among the listed phases, one from the Materials Project, and the Materials Project or the COD lists a sample in its space group.", "No moments survive from a start with parallel spins.", "The band gap is direct, at Γ."]}, "run_times": {"relaxation_and_ground_state": ["r²SCAN single point, 2 runs (20 atoms): 8 s (36 k-points, spin-polarised) and 18 s (150 k-points) on 4 vCPUs.", "r²SCAN relaxation (20 atoms, 36 k-points, 4 steps): 6 s on 16 vCPUs (AMD EPYC).", "r²SCAN single point with band energies, 2 runs (20 atoms, 36 k-points): 19 s (bands at 15 k-points) and 78 s (bands at 72 k-points) on 4 vCPUs.", "Together these used 9.8 vCPU-minutes."]}}